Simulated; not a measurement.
{"formula": "Ca2PN3", "space_group": "Cmce", "property": "Seebeck coefficient against doping and temperature", "of": {"carriers": "holes"}, "method": {"name": "Boltzmann equation at a constant relaxation time, on HSE06's bands with spin–orbit coupling, as our own script fitted them to its levels and r²SCAN's", "program": "The DFT code and BoltzTraP2 26.3.1", "known_error": "In our only tests with gaps over 1 eV in r²SCAN, on three oxides and TiCoSb, whose gaps reach 2.2 eV, it fell short of all 14 measured coefficients, typically by a third. Our checks add no k-points between the lines that a note describes, so a value can occasionally be off by several times what they show, above all where many bands cross near an edge, as in a supercell."}, "notes": ["Each mass is that of one parabolic band with as many holes and the same conductivity or Seebeck coefficient.", "While one sign of carrier conducts, the coefficient depends on how the relaxation time changes with energy, and not on its length. The second set of values has scattering in proportion to the density of states, which in doped crystals missed measurements by more, nearly always falling short, and sometimes had the wrong sign.", "The highest power factor is sought among the dopings of 10¹⁷ to 10²¹ per cm³ that give the coefficient the carriers' own sign, and leave the Fermi level within 0.5 eV of the gap.", "Doping only moves the Fermi level in the static crystal's bands, which is crude at 10²¹ per cm³. Phonon drag and polarons are left out, and whether the crystal can be so doped or so heated isn't calculated.", "The remaining notes are on the crystal's structure and ground state.", "The gap in r²SCAN is typically 20 to 30% too narrow, by our tests."], "caution": "Some of these results are doubtful; see the notes after them.", "values": {"net_doping_per_cm3": [1e+18, 1e+19, 1e+20, 1e+21], "seebeck_coefficient_microvolt_per_K": {"300 K": [579, 382, 189, 47], "600 K": [655, 457, 261, 89], "900 K": [700, 502, 305, 122]}, "seebeck_coefficient_with_scattering_by_density_of_states_microvolt_per_K": {"300 K": [550, 352, 163, 28], "600 K": [622, 424, 228, 58], "900 K": [663, 464, 267, 82]}, "seebeck_coefficient_by_axis_microvolt_per_K": {"a": {"300 K": [575, 377, 185, 44], "600 K": [650, 452, 256, 85], "900 K": [694, 496, 299, 117]}, "b": {"300 K": [null, null, null, 79], "600 K": [null, null, null, 136], "900 K": [null, null, 375, 175]}, "c": {"300 K": [586, 388, 195, 46], "600 K": [658, 460, 263, 85], "900 K": [700, 501, 304, 118]}}, "conductivity_over_relaxation_time_1e18_per_ohm_m_s": {"300 K": [0.034, 0.34, 3.3, 28], "600 K": [0.031, 0.31, 3.1, 27], "900 K": [0.029, 0.29, 2.8, 25]}, "conductivity_over_relaxation_time_by_axis_1e18_per_ohm_m_s": {"a": {"300 K": [0.072, 0.72, 7.0, 54], "600 K": [0.064, 0.64, 6.3, 52], "900 K": [0.057, 0.57, 5.6, 48]}, "b": {"300 K": [null, null, null, 5.3], "600 K": [null, null, null, 5.6], "900 K": [null, null, 0.47, 5.9]}, "c": {"300 K": [0.027, 0.27, 2.8, 25], "600 K": [0.026, 0.26, 2.6, 23], "900 K": [0.024, 0.24, 2.4, 21]}}, "fermi_level_below_the_valence_band_top_eV": {"300 K": [-0.12, -0.05, 0.02, 0.18], "600 K": [-0.28, -0.16, -0.03, 0.17], "900 K": [-0.46, -0.28, -0.1, 0.15]}, "conductivity_mass_in_electron_masses": {"300 K": [0.83, 0.83, 0.85, 1.0], "600 K": [0.9, 0.9, 0.91, 1.0], "900 K": [0.98, 0.99, 1.0, 1.1]}, "seebeck_mass_in_electron_masses": {"300 K": [1.9, 1.9, 1.9, 1.6], "600 K": [1.8, 1.8, 1.7, 1.6], "900 K": [1.7, 1.7, 1.6, 1.5]}, "highest_power_factor_over_relaxation_time_1e10_W_per_m_K2_s": {"300 K": 12, "600 K": 27, "900 K": 40}, "doping_at_that_power_factor_per_cm3": {"300 K": 2e+20, "600 K": 3e+20, "900 K": 5e+20}, "seebeck_coefficient_at_that_power_factor_microvolt_per_K": {"300 K": 156, "600 K": 162, "900 K": 167}, "gap_of_these_bands_eV": 3.9}, "structure": {"cell": {"a": 5.188, "b": 10.301, "c": 11.251}, "sites": [["Ca", "8f", 0, 0.0524, 0.1424], ["Ca", "8f", 0, 0.1377, 0.5741], ["P", "8f", 0, 0.2445, 0.3349], ["N", "8e", 0.25, 0.2887, 0.25], ["N", "8f", 0, 0.0888, 0.3597], ["N", "8f", 0, 0.1603, 0.9496]], "relaxed_in": "r²SCAN", "starting_structure": "a calculated one from the Materials Project"}, "ground_state": {"method": "r²SCAN", "program": "dft", "energy_above_hull_meV_per_atom": 0, "magnetic_order": "none"}, "notes_on_the_results": {"notes": ["The bands are r²SCAN's, corrected by a fit to HSE06's own levels at 41 k-points. Near the edges the fit misses a point that is left out of it by about 3 meV, on average.", "The bands have a gap of 3.90 eV, against a gap of 3.09 eV in r²SCAN with spin–orbit coupling.", "Within 0.3 eV of their top, the valence bands have maxima at Γ (one valley) and at Γ (one valley, 0.08 eV lower).", "The sums count the calculated bands' states within 1.2 eV of the band edges, with BoltzTraP2's limit on the Fermi function's argument (fd._FD_XMAX) set to 60. For the second set, our script finds the mean squared velocity at each energy in bins of 0.005 meV, on up to eight randomly shifted k-meshes.", "BoltzTraP2 interpolated the bands from 472 k-points that symmetry leaves distinct, and misses further points near the edges by about 1 meV. The crystal's lattice planes lie up to 11.3 Å apart, so each k-point near a band edge was put on a line of 12 across the zone, at right angles to those planes. As a check, the sums were repeated with lines of half as many, and with a Fourier series that is smoother from one line to the next, each time with other random shifts. That changes the given tables of Seebeck coefficients and conductivities by 5% or less, with a coefficient's size taken as at least 86 μV/K and at most 500. Any that it changes by over 5%, or doesn't give, is null, as is an axis's coefficient wherever its conductivity is. So is any mass or power factor that rests on one, or itself changes by over 10%, or whose best doping isn't settled.", "The values without an axis are for grains of all orientations side by side. It can conduct under 5% as well along b as it does at best, so the coefficient there is of little use."]}, "run_times": {"this_property": ["r²SCAN+SOC single point with band energies, 9 runs (24 atoms, 30 k-points): from 19 s (bands at 11 k-points) to 1.9 min (bands at 84 k-points) on 16 vCPUs, summing to 8.7 min.", "Gaussian-process model of a hybrid's correction to the bands, 3 runs: 2 s each on 4 vCPUs (AMD EPYC), summing to 6 s.", "HSE06+SOC single point with band energies, 4 runs (24 atoms, 24 k-points, light settings): from 1.8 min (bands at 6 k-points) to 1.9 min (bands at 9 k-points) on 32 vCPUs (AMD EPYC), summing to 7.3 min.", "BoltzTraP2, band interpolation and Boltzmann transport, 3 runs (24 atoms, 13 bands): from 17 s to 23 s (both of those: 472 irreducible k-points) on 4 vCPUs (Intel Xeon), summing to 58 s.", "BoltzTraP2, band interpolation and search for valleys (24 atoms, 13 bands, 227 irreducible k-points): 4 s on 4 vCPUs (Intel Xeon).", "Together these used 6.3 vCPU-hours."]}}